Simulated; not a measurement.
{"formula": "Be2C", "space_group": "Fm-3m", "property": "point defect", "of": {"defect": "Mg on Be's site"}, "method": {"name": "DD-RSH-CAM supercell at one k-point, with the atoms held where r²SCAN left them after a search in PBEsol, and corrected for its size", "program": "VASP 6.6.1, with our DFT code for the band gap and the permittivities, and pydefect 0.10.1 for the correction"}, "notes": ["An electron that might trap itself beside it wasn't sought. Only the nearest neighbours are listed, so longer bonds may be left out.", "The remaining notes are on the crystal's structure and ground state.", "The gap in r²SCAN is typically 20 to 30% too narrow, by our tests."], "values": {"host_band_gap_eV": 2.07, "stable_charges": [0], "transition_levels": []}, "structure": {"cell": {"a": 4.321}, "sites": [["Be", "8c", 0.25, 0.25, 0.25], ["C", "4a", 0, 0, 0]], "relaxed_in": "r²SCAN", "starting_structure": "a measured one from the Crystallography Open Database"}, "ground_state": {"method": "r²SCAN", "program": "our DFT code", "energy_above_hull_meV_per_atom": 0, "magnetic_order": "none"}, "notes_on_the_results": {"notes": ["Charges from +2 to −2 were calculated, in a supercell of 108 atoms whose images lie 9.7 Å apart. There, at one mean-value k-point, away from Γ, VASP relaxed 15 defect structures with PBEsol, and then, with r²SCAN, the best at each charge that the defect held. A relaxation stops, often at its first step in the second functional, once it is predicted to gain under 4 meV more in the first or 8 meV in the second, and that gain is counted. One that runs out of steps may have up to 50 meV left. The size correction (after Kumagai and Oba) uses a static permittivity of 14.5.", "VASP then ran DD-RSH-CAM on one of the defect's structures and on the perfect cell, with the atoms held. Those are the states that were stable in r²SCAN or might become so, and the hybrid hasn't tested any other charge. The valence-band top is the perfect cell's highest level, moved by r²SCAN's step from its k-point to the true top, and the gap of 2.1 eV is DD-RSH-CAM's by our DFT code. DD-RSH-CAM's share of exact exchange falls from 100% at short range to 15% at long range, which is the inverse of the crystal's electronic permittivity, and is half way between at 0.3 Å.", "The defect is neutral at every Fermi level, with no level found in the gap. No positive state was found to be stable in the gap. No negative state was found to be stable in the gap.", "Counting from the valence-band top, the study from r²SCAN's energies, in HSE06's gap of 1.9 eV, has no level in the gap.", "At a charge of 0, it has 4 C at 2.00 Å and 6 Be at 2.26 Å, where Be had 4 C at 1.87 Å and 6 Be at 2.16 Å."], "on_the_method": {"known_error": "This sort of defect wasn't checked systematically, but donors' levels deeper than 0.1 eV were 0.4 eV from measured ones on average, and anion vacancies' 0.2 eV."}}, "run_times": {"this_property": ["Our DFT code, r²SCAN DFPT permittivity and Born charges with their ground state (3 atoms, 432 k-points, further k-points of its own for the field's response): 7 s on 4 vCPUs (AMD EPYC).", "Our DFT code, RPA@r²SCAN dielectric matrix at one q-point with its ground state (3 atoms, 3×3×3 k-mesh, 181 empty bands, 150 eV screening cutoff): 1 s on 4 vCPUs (Intel Xeon).", "Our DFT code, DD-RSH-CAM single point (3 atoms, 432 k-points): 3 s on 16 vCPUs (AMD EPYC).", "Our DFT code, DD-RSH-CAM's screened stand-in single point with band energies (3 atoms, 432 k-points, bands at 1 k-point): 4 s on 16 vCPUs (AMD EPYC).", "Our DFT code, r²SCAN single point (3 atoms, 432 k-points): 4 s on 4 vCPUs (AMD EPYC).", "Our DFT code, HSE06 single point with band energies (3 atoms, 432 k-points, bands at 1 k-point): 5 s on 16 vCPUs (AMD EPYC).", "Our DFT code, r²SCAN single point with band energies (3 atoms, 10×10×10 k-mesh, bands at 4 k-points): 4 s on 4 vCPUs (AMD EPYC).", "Our DFT code, r²SCAN DFPT Γ-point phonons, permittivity and Born charges with their ground state (3 atoms, 432 k-points, further k-points of its own for the field's response): 6 s on 4 vCPUs (AMD EPYC).", "pydefect, finite-size charge corrections, 12 runs: 2 to 4 s each on 4 vCPUs, summing to 28 s.", "Its runs, timed or not, include those on the perfect crystal, and the semilocal search for the defect's structures."]}}